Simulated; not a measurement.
{"formula": "Ni3TeO6", "space_group": "R3", "property": "the band gap in LAK, TASK, mTASK or HLE17, semilocal stand-ins for a hybrid", "method": {"name": "a meta-GGA made for gaps, starting from the crystal as relaxed in r²SCAN+U (U = 2.4 eV on Ni)", "program": "VASP 6.6.1", "settings": {"functional": "mTASK"}, "run_in": "mTASK", "in_general": "Each meta-GGA is self-consistent on the ground state's structure and magnetic order, without spin–orbit coupling. Against measured gaps, our mean signed errors for s–p semiconductors and for insulators over 4.5 eV were: TASK +0.1 and −0.5 eV, mTASK +0.4 and +0.5, LAK −0.2 and −2.4, HLE17 −0.3 and −1.7, and r²SCAN −0.6 and −2.5. All were low for oxides with empty d shells, and TASK averaged −0.7 in oxides and fluorides. VASP gives the levels, and our own scripts find the band edges. Any check in GPAW calls Libxc through a wrapper of our own for LAK and HLE17, and makes some of its PAW files afresh."}, "structure": {"cell": {"a": 5.117, "c": 13.805}, "sites": [["Ni", "3a", 0, 0, 0], ["Ni", "3a", 0, 0, 0.2026], ["Ni", "3a", 0, 0, 0.4933], ["Te", "3a", 0, 0, 0.694], ["O", "9b", 0.0309, 0.6916, 0.7641], ["O", "9b", 0.0406, 0.3706, 0.2694]], "relaxed_in": "r²SCAN+U (U = 2.4 eV on Ni)", "starting_structure": "a measured one from the Crystallography Open Database"}, "values": {"band_gap_in_mTASK_in_eV": 2.4, "excess_of_the_least_direct_gap_over_the_band_gap_in_mTASK_in_eV": 0.05}, "notes_on_the_results": {"notes": ["Band gap in mTASK, by VASP, on the structure and in the magnetic order that r²SCAN+U gave: 2.40 eV, indirect. The least direct gap is 2.45 eV. That is in the zone of the magnetic cell, which is twice as large as the crystal's primitive cell and folds its bands.", "Band gap in r²SCAN+U itself, by our DFT code in the ground state: 2.37 eV, indirect.", "Moments within atomic spheres in mTASK: Ni 1.72 μB (r²SCAN+U has 1.69)."]}, "run_times": {"this_calculation": ["VASP, mTASK ground state and band-edge search, including its r²SCAN start (20 atoms, 49 k-points, spin-polarised): 18 min on 16 vCPUs (AMD EPYC)."]}}